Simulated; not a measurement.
{"step": "Ru(OH)* → RuO* + H*", "face": "Ru(10-15)", "about": "Part of a network of reactions for the thermal atomic layer deposition of Ru on itself. The slab was cut from the crystal at rev-vdW-DF2's lattice (a = 2.711, c = 4.276 Å), and is 7.2 Å thick, with its lowest 50% of atoms held. It has narrow (0001) terraces, between steps of both close-packed sorts. In rev-vdW-DF2's tests of this slab with Cl, CO and an adatom, a finer k-mesh than the energies' moved an energy of adsorption by up to 0.01 eV (0.6%), a wider cell (where the site was the same) by 0.01 eV (0.6%), and more held layers by 0.13 eV (7.0%), where the percentages are of those energies' mean size.", "method": "Plane-wave PAW DFT in our DFT code. rev-vdW-DF2 made the structures and vibrations, from starts that learned potentials proposed, and r²SCAN+rVV10, optB88-vdW and RPBE are single points on those structures. optB88-vdW is close kin to rev-vdW-DF2, so their agreement shows little, and RPBE has no dispersion, so it binds large fragments too weakly. A star marks what is adsorbed. Each fragment is alone in its cell on a clean face, where a film that grows is crowded and rough. Energies are electronic, with no zero-point energy unless they say so. The slab is Ru80, with its lowest 40 atoms held, in a cell of 1.35 nm² by 22.5 Å, with a dipole correction. Its k-mesh is 2×2 shifted for structures and 3×3 for energies, which are extrapolated from a Gaussian smearing of 0.2 eV. Each energy had a search for lower electronic states. rev-vdW-DF2's also tested for a magnet, and the other methods have spin only where it found one. Wavenumbers are with the slab held still, so by the reduced mass the stretch of a bond to one of its atoms is too low, by up to about half where that atom is much the lighter. Reactants and products are each at their lowest found, and apart, from runs that aren't among those timed here. Atoms count as bonded within 1.22 times the sum of their covalent radii plus 0.1 Å, and hollows of different stacking aren't told apart.", "search": "The learned potential PET-MAD began 18 scans and 40 guesses with the bonds half made, and refined the lowest, which it also tried at 24 other places. Another learned potential climbed from 32 copies of the lowest tops. DFT tried 3 of the lowest paths, and a lower one may exist. Moves between sites and conformers are taken to be faster than the step. One calculator jumped between all these structures, which is the likely cause of any warning on its trajectory's energy.", "known_errors": ["Against 15 barriers of small molecules on Ru, Rh, Ir and NiAl, derived from measurements (three are those of functionals that match molecular beams, one of them RPBE), the mean absolute error was 0.41 eV (46% of the mean size) in rev-vdW-DF2, 0.50 (55%) in r²SCAN+rVV10, 0.35 (39%) in optB88-vdW and 0.16 (18%) in RPBE. On average rev-vdW-DF2 put the 7 from the gas 0.56 eV (77%) too low, the 5 splittings on the surface 0.29 eV (31%) too low and the 3 recombinations 0.28 eV (22%) too high. In rev-vdW-DF2, 29 differences between them of over 0.2 eV (0.87 on average) were 58% off, and 86% had the right sign. So rev-vdW-DF2 missed our pass mark (0.2 eV and 25%, with differences under 50% off and 85% right in sign). RPBE met it. Trends between faces are barely tested. No measured case had a halogen, a precursor or a large ligand, or was on Mo or a silicide.", "In all 26 whole reactions that were checked against tabulated enthalpies (of metal halides, carbonyls and RuO₄), all four methods put the way from the gaseous precursor to the film too far uphill, by a mean 1.6 to 1.9 eV a molecule (47% to 57% of the mean size). Their spread doesn't show this error, and how it's shared among the steps is unknown.", "A random 162 steps were searched again on PET-MAD alone, about three times as hard and from another seed. In rev-vdW-DF2 its top was over 0.1 eV lower (about 14% of a typical barrier) in 24, and that much higher in 11. Only 10 of the lower ones were converged saddles that lead to the products, and those were at most 0.5 eV lower.", "As a test of the program alone, VASP made r²SCAN+rVV10 single points on the same structures for 1099 steps of smaller fragments without spin. Its barriers differed from our DFT code's by a mean 0.004 eV (0.6% of their mean size), and by at most 0.03."], "outcome": "The top is a saddle that was converged on DFT's forces, with a negative curvature along its mode. DFT relaxations from its two sides gave the structures before and after it. Those could stop at 0.05 eV/Å, so either may be a shelf and no true minimum.", "top_above_the_reactants_eV": {"rev-vdW-DF2": 1.02, "r²SCAN+rVV10": 1.16, "optB88-vdW": 1.04, "RPBE": 0.88, "range": "0.28 eV, 27% of their mean size (0.14 eV without RPBE)"}, "reaction_energy_eV": {"rev-vdW-DF2": -0.45, "r²SCAN+rVV10": -0.46, "optB88-vdW": -0.43, "RPBE": -0.47, "range": "0.04 eV, 9% of their mean size (0.03 eV without RPBE)", "signs": "agree"}, "rates": {"about": "By transition-state theory, at kT/h over the highest in free energy of the top and the two sides, with no tunnelling, diffusion or count of equivalent paths. Where two fragments meet, a constant is per site, and is to be multiplied by both coverages. The adsorbate's atoms vibrate harmonically on a rigid slab, with imaginary modes and those under 50 cm⁻¹ raised to that, which understates the entropy of what is loosely bound.", "°C": [200, 300, 400], "forward": {"rev-vdW-DF2_zero_point_change_to_the_top_eV": -0.18, "rev-vdW-DF2_prefactor_over_the_top_at_300_°C_per_s": "1.4e+13", "log10_rate_constant_per_s": {"rev-vdW-DF2": [4.1, 5.7, 6.8], "r²SCAN+rVV10": [2.6, 4.5, 5.8], "optB88-vdW": [3.8, 5.5, 6.7], "RPBE": [5.6, 6.9, 7.9], "range": [3.0, 2.4, 2.1], "range_without_RPBE": [1.5, 1.2, 1.0]}}, "backward": {"rev-vdW-DF2_zero_point_change_to_the_top_eV": -0.08, "rev-vdW-DF2_prefactor_over_the_top_at_300_°C_per_s": "2.9e+13", "log10_rate_constant_per_s": {"rev-vdW-DF2": [-1.5, 1.2, 3.0], "r²SCAN+rVV10": [-3.0, -0.1, 2.0], "optB88-vdW": [-1.5, 1.2, 3.0], "RPBE": [-0.3, 2.2, 3.9], "range": [2.7, 2.3, 1.9], "range_without_RPBE": [1.5, 1.3, 1.0]}}}, "in_rev-vdW-DF2": {"apart": {"Ru(OH)*": "Ru to 5 Ru; O to 2 Ru", "RuO*": "Ru to 5 Ru; O to 2 Ru", "H*": "H to 2 Ru"}, "along_the_path": {"before": {"eV_against_the_top_on_the_structures_mesh": -0.86, "parting_O2–H3_Å": 0.98, "bonded": "Ru to 5 Ru"}, "top": {"eV_against_the_top_on_the_structures_mesh": 0.0, "parting_O2–H3_Å": 1.43, "bonded": "Ru to 5 Ru; H to 1 Ru"}, "after": {"eV_against_the_top_on_the_structures_mesh": -0.96, "parting_O2–H3_Å": 3.34, "bonded": "Ru to 5 Ru; H to 3 Ru"}}, "at_the_top": {"bonds_to_the_slab_Å": {"Ru1–Ru(s)": [2.5, 2.5, 2.6, 2.6, 2.7], "H3–Ru(s)": [1.83]}, "own_bonds_Å": {"Ru1–O2": 1.77}, "bader_charge_e": -0.16, "bader_charges_e": {"Ru1": 0.44, "O2": -0.74, "H3": 0.14}, "work_function_eV": {"clean": 4.87, "with_it": 5.18}, "d_band_centre_of_the_bonded_atoms_when_clean_eV": -1.45, "largest_move_of_a_slab_atom_Å": 0.07, "wavenumbers_cm-1": "1282i 86 139 171 182 219 470 805 1009", "structure_Å": "Ru1 0.00 0.00 0.60; O2 -1.06 -0.13 2.01; H3 -2.18 -0.25 1.13; Ru(s) -0.25 1.39 -1.47; Ru(s) 0.05 -1.41 -1.47; Ru(s) -2.35 -0.25 -0.70; Ru(s) 1.95 1.56 -0.12; Ru(s) 2.24 -1.09 -0.12"}}, "run_times": ["a search for a fragment's poses with the learned potential PET-MAD (83 atoms): 165 s on 16 vCPUs (Intel Xeon).", "a search for a step's saddles with the learned potential PET-MAD (83 atoms): 1,789 s on 16 vCPUs (Intel Xeon).", "rev-vdW-DF2 search for a saddle and its ends in our DFT code, with the learned potential PET-MAD choosing the steps, 2 runs (83 atoms): 932 to 1,062 s each on 16 vCPUs (AMD EPYC).", "rev-vdW-DF2 relaxation of a slab in our DFT code (80 atoms): 45 s on 16 vCPUs (AMD EPYC).", "rev-vdW-DF2 single point on a slab in our DFT code, with a search for lower electronic states, 3 runs (80 to 83 atoms): 29 to 944 s each on 16 vCPUs (AMD EPYC, Intel Xeon).", "r²SCAN+rVV10 single point on a slab in our DFT code, with a search for lower electronic states, 2 runs (80 to 83 atoms): 156 to 206 s each on 16 vCPUs (AMD EPYC).", "optB88-vdW single point on a slab in our DFT code, with a search for lower electronic states, 2 runs (80 to 83 atoms): 54 to 59 s each on 16 vCPUs (AMD EPYC).", "RPBE single point on a slab in our DFT code, with a search for lower electronic states, 2 runs (80 to 83 atoms): 37 to 124 s each on 16 vCPUs (AMD EPYC).", "searches for saddles and their ends with a learned potential, and not DFT (83 atoms): 18 s on one shared H100.", "rev-vdW-DF2 force constants of an adsorbate by finite differences in our DFT code (83 atoms): 473 s on 16 vCPUs (Intel Xeon)."]}